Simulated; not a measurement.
{"molecule": "Os(OH)2", "what": "How dihydroxoosmium ionises, takes up an electron and breaks into ions, in the gas", "formula": "H2O2Os", "ligands": {"OH": "hydroxo"}, "about": "Each species is calculated as one molecule in vacuum, in its lowest form found. Molecules are chosen to fill series, and some have never been made.", "series": ["The ions of M(OH)2, in the gas", "The ions of OsX2, in the gas", "The ions of Os(OH)ₙ, in the gas", "Ions by the loss of OH from M(OH)2, in the gas", "Ions by the loss of X from OsX2, in the gas", "Ions by the loss of OH from Os(OH)ₙ, in the gas"], "method": {"program": "PySCF 2.15.1, with density fitting. Our own code converges most of its orbitals, by direct minimisation, moves the atoms, and does some of its sums in a faster order.", "structures": "Relaxed in ωB97X-D3(BJ) and def2-TZVP (def2-SVP on C and H past 12 atoms), with core potentials beyond Kr, and with diffuse s and p functions for an anion. Differences of its forces gave the harmonic vibrations. Hirshfeld's charges and spins rest on spherical, spin-restricted Hartree–Fock atoms in their ground configurations, with fractional fillings.", "search": "A neutral's shapes, conformers and spins were searched with the learned potential OrbMol-v2, and then with DFT. Each ion was relaxed in its likely spins, first in def2-SVP, from the neutral's structure, from forms that the potential proposed and, with up to 8 atoms, from stretched and bent ones. It's the lowest form that any start reached, even if its bonds changed. Other isomers weren't searched for, and may lie lower.", "energies": "Differences of single points on those structures, with all electrons and scalar relativity (X2C), in x2c-TZVPPall with diffuse s, p and d functions (on H, x2c-TZVPall with a diffuse s). Each electronic state is the lowest found in ωB97X-D3(BJ), and the other methods start from it. Open shells are unrestricted, and so is a singlet where that was found to lower it. The main method is ωB97M-V, whose VV10 term is added after convergence, and B2GP-PLYP is a double hybrid. Each species has the spin that is lowest in ωB97M-V, unless all three other functionals put another lower. PBE0, and r²SCAN more so, tend to spread a hole or an extra electron too widely, which makes such ions too stable. An anion counts only if it holds its electron, in ωB97M-V and at its own structure, since the energy of one that doesn't depends on the basis.", "CCSD(T)": "On BHandHLYP's determinant of the same state, in x2c-QZVPPall with diffuse s to f functions (on H, x2c-TZVPPall with diffuse s and p). The empty orbitals are cut to the natural ones with fillings over about 10⁻⁴, and MP2 adds the rest. The valence is correlated, with the outer core of groups 1 to 12 and the filled d shell of groups 13 and 14. It isn't extrapolated to a complete basis.", "shared_terms": "Every method's value includes the same spin–orbit shift, from two-component X2C with Boettger's screening, in a split-valence basis, with 30% exact and 70% non-collinear Slater exchange, whose spin part is scaled where a transition metal's spin would otherwise change. In tests that scaling itself lowered a state by up to 0.14 eV (2% of an ionisation energy), and which states had it isn't recorded. The shift can also miss much of a degenerate level's lowering, which matters most in small radicals of heavy metals. Adiabatic values and thresholds are for 0 K, with the same unscaled zero-point energies. Vertical ones have none. An affinity is positive where the anion lies below the neutral.", "neutrals_whose_search_was_refined_in_PBE0-D3(BJ)_in_dft": ["OH"]}, "checks_against_measurements": ["On 24 measured vertical ionisation energies of transition metals' compounds (d⁰ and d¹⁰ halides and oxides, metallocenes and two carbonyls), ωB97M-V is off by a mean of 0.22 eV (2.3%), which passes the limit of 5% that was set beforehand, as do its trends. It had no case like this one, so this counts as unchecked.", "On 23 measured adiabatic ionisation energies of transition metals' compounds (small oxides, carbonyls, Cp compounds and three monofluorides), ωB97M-V is off by a mean of 0.22 eV (2.9%), which passes the limit of 5% that was set beforehand, as do its trends. It had no case like this one, so this counts as unchecked.", "On 36 measured adiabatic electron affinities of transition metals' compounds (mostly oxides and carbonyls, with only two halides), ωB97M-V is off by a mean of 0.20 eV (9.8%), which passes the limit of 12% that was set beforehand, as do its trends. It had no case like this one, so this counts as unchecked.", "On 14 measured vertical detachment energies (two thirds of them of metal halides' closed-shell anions), ωB97M-V is off by a mean of 0.13 eV (2.7%), but that is too few to judge. It gave no value for 1 more. Its mean signed error is -2.0%, and its largest is 0.22 eV. Its differences between related molecules are 17% off, and 5 of the 5 that are clearly not zero have the right sign. The other methods' mean errors are PBE0-D3(BJ) 11.1% on 14, r²SCAN-D4 15.0% on 14, B2GP-PLYP-D3(BJ) 5.4% on 14, CCSD(T) 1.2% on 14.", "On 16 measured thresholds of dissociative ionisation (of halomethanes, three hydrides and three carbonyls), ωB97M-V is off by a mean of 0.25 eV (2.1%), which passes the limit of 3% that was set beforehand, as do its trends. It had no case like this one, so this counts as unchecked.", "Vertical affinities and the other thresholds have no check of their own."], "check_of_the_search": "120 of these molecules, of up to 25 atoms, were drawn at random and calculated again from other starts, with twice the search. Of 63 main-group ones, 59 kept their ionisation energies and adiabatic affinity within 0.05 eV (about 0.5% of an ionisation energy), and in 1 a value changed by over 0.2 eV or only one search found the ion. Of 57 with a transition metal, 54 kept their ionisation energies and adiabatic affinity within 0.05 eV (about 0.5% of an ionisation energy), and in none a value changed by over 0.2 eV or only one search found the ion.", "check_in_a_second_code": "Psi4 1.11 repeated ωB97M-V's single points for 56 small molecules drawn at random, from its own first guess and with no search for the electronic state. Of 99 adiabatic ionisation energies and affinities, 88 agree within 0.02 eV (about 0.2% of an ionisation energy, or 1% of an affinity), and 9 differ by over 0.1 eV. In 8 of those Psi4's total energies are the higher, as they would be if it stopped in a higher state. The median difference is 0.3 meV. ", "doubts": ["Some of these results are doubtful; see the notes after them."], "ionisation": {"vertical_ionisation_energy": {"eV": {"ωB97M-V": 8.39, "PBE0-D3(BJ)": 8.19, "r²SCAN-D4": 8.17, "B2GP-PLYP-D3(BJ)": 8.28, "CCSD(T)": 8.31}, "agreement": "They agree on its sign, and span 0.22 eV (3% of ωB97M-V's).", "of_which_eV": {"spin–orbit": -0.18}}, "adiabatic_ionisation_energy": {"eV": {"ωB97M-V": 8.11, "PBE0-D3(BJ)": 8.11, "r²SCAN-D4": 8.02, "B2GP-PLYP-D3(BJ)": 7.96, "CCSD(T)": 8.06}, "agreement": "They agree on its sign, and span 0.15 eV (2% of ωB97M-V's).", "of_which_eV": {"zero-point": 0.04, "spin–orbit": -0.14}}, "the_ion's_relaxation_from_the_neutral's_structure_in_ωB97M-V_eV": -0.36, "the_orbital_that_is_emptied_in_ωB97M-V": {"percent_on": {"Os 5d": 99}, "rms_radius_Å": 1.1, "without_that_electron_it_is_a": "quartet"}}, "attachment": {"vertical_electron_affinity": {"eV": {"ωB97M-V": 0.87, "PBE0-D3(BJ)": 0.92, "r²SCAN-D4": 0.84, "B2GP-PLYP-D3(BJ)": 0.96, "CCSD(T)": 1.0}, "agreement": "They agree on its sign, and span 0.16 eV (18% of ωB97M-V's).", "of_which_eV": {"spin–orbit": -0.31}}, "adiabatic_electron_affinity": {"eV": {"ωB97M-V": 1.46, "PBE0-D3(BJ)": 1.44, "r²SCAN-D4": 1.38, "B2GP-PLYP-D3(BJ)": 1.51, "CCSD(T)": 1.6}, "agreement": "They agree on its sign, and span 0.22 eV (15% of ωB97M-V's).", "of_which_eV": {"zero-point": 0.04, "spin–orbit": -0.32}}, "anion's_vertical_detachment_energy": {"eV": {"ωB97M-V": 2.16, "PBE0-D3(BJ)": 2.03, "r²SCAN-D4": 2.13, "B2GP-PLYP-D3(BJ)": 2.21, "CCSD(T)": 2.24}, "agreement": "They agree on its sign, and span 0.21 eV (10% of ωB97M-V's).", "of_which_eV": {"spin–orbit": 0.06}}, "the_ion's_relaxation_from_the_neutral's_structure_in_ωB97M-V_eV": -0.55, "the_extra_electron's_orbital_in_the_relaxed_anion_in_ωB97M-V": {"percent_on": {"Os 6s": 62, "Os 5d": 34}, "rms_radius_Å": 1.8, "without_that_electron_it_is_a": "quintet"}}, "breaking": {"a_threshold_is": "The least energy that an electron has to bring, for two parts at rest in their lowest forms. An ion can appear later than that, since no barrier or rate of breaking is calculated, and attachment happens only at the molecule's resonances, which aren't calculated either. A negative threshold means that the step gives out energy. To break a bond into neutrals or an ion pair, an electron usually has to excite the molecule first, which can take several eV more than the energy given. Only the breaks that are listed were calculated, and another, such as one within a ligand or the loss of H2 or HX, may need less.", "breaks": [{"parts": [{"species": "Os(OH)", "name": "hydroxoosmium", "spins": {"Os(OH)": "quartet", "Os(OH)⁺": "quintet", "Os(OH)⁻": "quintet"}, "in_ωB97M-V_eV": {"adiabatic ionisation energy": 8.37, "adiabatic electron affinity": 1.07}}, {"species": "OH", "name": "hydroxyl radical", "spins": {"OH": "doublet", "OH⁺": "triplet", "OH⁻": "singlet"}, "in_ωB97M-V_eV": {"adiabatic ionisation energy": 12.98, "adiabatic electron affinity": 1.7}}], "thresholds": [{"bond dissociation energy at 0 K": "Os(OH)2 → Os(OH) + OH", "eV": {"ωB97M-V": 4.35, "PBE0-D3(BJ)": 4.27, "r²SCAN-D4": 4.36, "B2GP-PLYP-D3(BJ)": 4.31, "CCSD(T)": 4.29}, "agreement": "They agree on its sign, and span 0.09 eV (2% of ωB97M-V's).", "of_which_eV": {"zero-point": -0.15, "spin–orbit": -0.06}}, {"dissociative ionisation": "e⁻ + Os(OH)2 → Os(OH)⁺ + OH + 2 e⁻", "eV": {"ωB97M-V": 12.71, "PBE0-D3(BJ)": 12.52, "r²SCAN-D4": 12.73, "B2GP-PLYP-D3(BJ)": 12.69, "CCSD(T)": 12.7}, "agreement": "They agree on its sign, and span 0.21 eV (2% of ωB97M-V's).", "of_which_eV": {"zero-point": -0.15, "spin–orbit": 0.24}, "dissociation_energy_of_Os(OH)2⁺_into_these_in_ωB97M-V_eV": 4.61}, {"dissociative ionisation": "e⁻ + Os(OH)2 → Os(OH) + OH⁺ + 2 e⁻", "eV": {"ωB97M-V": 17.32, "PBE0-D3(BJ)": 17.23, "r²SCAN-D4": 17.35, "B2GP-PLYP-D3(BJ)": 17.24, "CCSD(T)": 17.22}, "agreement": "They agree on its sign, and span 0.13 eV (1% of ωB97M-V's).", "of_which_eV": {"zero-point": -0.19, "spin–orbit": -0.06}, "dissociation_energy_of_Os(OH)2⁺_into_these_in_ωB97M-V_eV": 9.21}, {"dissociative attachment": "e⁻ + Os(OH)2 → Os(OH)⁻ + OH", "eV": {"ωB97M-V": 3.28, "PBE0-D3(BJ)": 3.2, "r²SCAN-D4": 3.3, "B2GP-PLYP-D3(BJ)": 3.25, "CCSD(T)": 3.06}, "agreement": "They agree on its sign, and span 0.24 eV (7% of ωB97M-V's).", "of_which_eV": {"zero-point": -0.17, "spin–orbit": 0.22}, "dissociation_energy_of_Os(OH)2⁻_into_these_in_ωB97M-V_eV": 4.73}, {"dissociative attachment": "e⁻ + Os(OH)2 → Os(OH) + OH⁻", "eV": {"ωB97M-V": 2.64, "PBE0-D3(BJ)": 2.69, "r²SCAN-D4": 2.75, "B2GP-PLYP-D3(BJ)": 2.57, "CCSD(T)": 2.51}, "agreement": "They agree on its sign, and span 0.24 eV (9% of ωB97M-V's).", "of_which_eV": {"zero-point": -0.14, "spin–orbit": -0.06}, "dissociation_energy_of_Os(OH)2⁻_into_these_in_ωB97M-V_eV": 4.1}, {"ion pair": "e⁻ + Os(OH)2 → Os(OH)⁺ + OH⁻ + e⁻", "eV": {"ωB97M-V": 11.01, "PBE0-D3(BJ)": 10.95, "r²SCAN-D4": 11.12, "B2GP-PLYP-D3(BJ)": 10.95, "CCSD(T)": 10.92}, "agreement": "They agree on its sign, and span 0.20 eV (2% of ωB97M-V's).", "of_which_eV": {"zero-point": -0.15, "spin–orbit": 0.24}}]}], "notes": ["In ωB97M-V the lowest dissociative ionisation here is e⁻ + Os(OH)2 → Os(OH)⁺ + OH + 2 e⁻, at 12.71 eV. It's the lowest in the other methods too.", "In ωB97M-V the lowest dissociative attachment here is e⁻ + Os(OH)2 → Os(OH) + OH⁻, at 2.64 eV. It's the lowest in the other methods too."]}, "structures": [{"species": "Os(OH)2", "spin": "triplet", "⟨S²⟩_in_ωB97M-V": 2.02, "spins_relaxed": ["singlet", "triplet", "quintet"], "electronic_energies_of_other_low_spins_over_this_one_eV": {"quintet": {"ωB97M-V": 0.05, "PBE0-D3(BJ)": 0.1, "r²SCAN-D4": 0.19, "B2GP-PLYP-D3(BJ)": 0.11}, "singlet": {"ωB97M-V": 0.16, "PBE0-D3(BJ)": 0.18, "r²SCAN-D4": 0.11, "B2GP-PLYP-D3(BJ)": 0.16, "note": "This is a mixture of spins (⟨S²⟩ is 0.41 in ωB97M-V), so the pure singlet's gap may differ much."}}, "starts_relaxed": {"by the learned potential": 102, "by DFT": 15}, "in_ωB97X-D3(BJ)": {"parts": [{"part": "Os", "count": 1, "Hirshfeld_charge_e": 0.21, "Hirshfeld_spin": 1.83}, {"part": "OH", "count": 2, "distances_Å": {"Os–O": 1.843}, "Hirshfeld_charge_e": -0.1, "Hirshfeld_spin": 0.08}], "angles_degrees": {"O–Os–O": [165]}, "zero_point_energy_eV": 0.705, "harmonic_wavenumbers_cm⁻¹": "75 296 508 573 671 745 761 3873 3876", "atoms_Å": "Os 0.000 0.000 0.000; O 1.716 0.109 0.664; H 2.368 -0.598 0.664; O -1.793 -0.349 -0.245; H -2.522 0.111 0.180"}}, {"species": "Os(OH)2⁺", "spin": "doublet", "⟨S²⟩_in_ωB97M-V": 0.75, "spins_relaxed": ["doublet", "quartet", "sextet"], "electronic_energies_of_other_low_spins_over_this_one_eV": {"quartet": {"ωB97M-V": 0.17, "PBE0-D3(BJ)": -0.02, "r²SCAN-D4": 0.05, "B2GP-PLYP-D3(BJ)": 0.24}}, "starts_relaxed": {"by the learned potential": 60, "by DFT": 12}, "in_ωB97X-D3(BJ)": {"parts": [{"part": "Os", "count": 1, "Hirshfeld_charge_e": 0.68, "Hirshfeld_spin": 1.04}, {"part": "OH", "count": 2, "distances_Å": {"Os–O": 1.738}, "Hirshfeld_charge_e": 0.16, "Hirshfeld_spin": -0.02}], "angles_degrees": {"O–Os–O": [168]}, "zero_point_energy_eV": 0.741, "harmonic_wavenumbers_cm⁻¹": "69 550 589 675 702 926 934 3744 3766", "atoms_Å": "Os 0.000 0.000 0.000; O 1.680 -0.203 0.394; H 2.521 -0.469 0.802; O -1.735 -0.024 -0.100; H -2.679 -0.195 0.050"}}, {"species": "Os(OH)2⁻", "spin": "quartet", "⟨S²⟩_in_ωB97M-V": 3.77, "spins_relaxed": ["doublet", "quartet", "sextet"], "electronic_energies_of_other_low_spins_over_this_one_eV": {"doublet": {"ωB97M-V": 0.48, "PBE0-D3(BJ)": 0.43, "r²SCAN-D4": 0.35, "B2GP-PLYP-D3(BJ)": 0.48, "note": "This is a mixture of spins (⟨S²⟩ is 1.32 in ωB97M-V), so the pure doublet's gap may differ much."}}, "starts_relaxed": {"by the learned potential": 44, "by DFT": 10}, "in_ωB97X-D3(BJ)": {"parts": [{"part": "Os", "count": 1, "Hirshfeld_charge_e": -0.29, "Hirshfeld_spin": 2.7}, {"part": "OH", "count": 2, "distances_Å": {"Os–O": 1.971}, "Hirshfeld_charge_e": -0.36, "Hirshfeld_spin": 0.15}], "angles_degrees": {"O–Os–O": [178]}, "zero_point_energy_eV": 0.665, "harmonic_wavenumbers_cm⁻¹": "152 152 222 559 597 672 683 3844 3844", "atoms_Å": "Os 0.000 0.000 0.000; O 1.902 0.272 0.437; H 2.269 -0.537 0.806; O -1.890 -0.236 -0.504; H -2.453 -0.053 0.254"}}], "notes_on_the_results": {"doubts": ["The spin–orbit shift, which is only rough for a transition metal's ions, is 0.32 eV for the adiabatic electron affinity (and over 0.3 eV for the vertical electron affinity).", "The quintet of Os(OH)2 lies too close to its triplet to be sure of its spin.", "The methods disagree on the spin of Os(OH)2⁺: the quartet is lower in PBE0-D3(BJ), by up to 0.02 eV. The relaxed Os(OH)2⁺ is taken as the doublet in every method.", "The lowest state of Os(OH)2⁺ at the neutral's structure differs from the neutral's by more than one electron's orbital, so a spectrum's first strong band may be another's."]}, "run_times": ["search over shapes, conformers and spins, with the learned potential OrbMol-v2, 2 runs (3 to 5 atoms): 17 to 31 s each on 4 vCPUs (AMD EPYC).", "ωB97X-D3(BJ) relaxations of a neutral species, with its vibrations, and its single points in four functionals and with spin–orbit coupling, and its ions at that structure, its Hartree–Fock orbitals and its dipole in small fields, in PySCF, 3 runs (2 to 5 atoms): 21 to 968 s each on 4 vCPUs (AMD EPYC).", "CCSD(T) in a quadruple-zeta basis, in PySCF, 9 runs (3 to 5 atoms): 120 to 535 s each on 8 vCPUs (AMD EPYC).", "search over the ions' shapes, conformers and spins, with the learned potential OrbMol-v2, 2 runs (3 to 5 atoms): 18 to 43 s each on 4 vCPUs (AMD EPYC).", "ωB97X-D3(BJ) relaxations of a cation, with its vibrations, and its single points in four functionals and with spin–orbit coupling, in PySCF, 3 runs (2 to 5 atoms): 16 to 1,020 s each on 4 vCPUs (AMD EPYC).", "ωB97X-D3(BJ) relaxations of an anion, with its vibrations, and its single points in four functionals and with spin–orbit coupling, in PySCF, 3 runs (2 to 5 atoms): 16 to 900 s each on 4 vCPUs (AMD EPYC).", "CCSD(T) in a quadruple-zeta basis, in PySCF, 3 runs (2 atoms): 8 s each on 4 vCPUs (AMD EPYC)."]}